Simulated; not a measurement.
{"formula": "EuPtGa", "space_group": "Pnma", "property": "electric field gradients and quadrupole couplings", "method": {"name": "r²SCAN", "program": "our DFT code", "known_error": "These runs use our DFT code's usual PAW data, as the ground state did."}, "notes": ["The gradients are for atoms at rest. Vzz is the tensor's principal value of largest size. A coupling is the size of eQVzz/h, for the isotope's tabulated quadrupole moment Q (Stone, IAEA, INDC(NDS)-0833, 2021).", "Spin–orbit coupling is left out, which can move the gradients at and beside Eu and Pt. In our tests it moved some heavy elements' by next to nothing, and Bi's in Bi₂Se₃ by over half.", "We haven't compared a gradient at Eu with measurement, so the known error doesn't cover it.", "We haven't compared a gradient at Pt with measurement, so the known error doesn't cover it.", "The gradients are those of the magnetic state, whose order, uneven filling of the orbitals or slight distortion can give a site a gradient or an asymmetry that the structure's symmetry forbids. Where it makes a site's atoms differ, the largest is given. An NQR line leaves out the hyperfine field of that order, which would split it.", "The remaining notes are on the crystal's structure and ground state.", "r²SCAN puts Eu's filled 4f levels too high, which narrows the gap of a compound of divalent Eu or closes it, and its volume can be 5% too small. It also binds trivalent Eu too weakly, by about 0.6 eV for each Eu atom beyond its usual error, in our test against measurement.", "r²SCAN can choose the wrong magnetic order in a metal."], "caution": "Some of these results are doubtful; see the notes after them.", "values": {"sites": {"Eu": {"Vzz_1e21_V_per_m2": 5.35, "asymmetry": 0.21, "isotope": "151Eu", "quadrupole_coupling_size_MHz": 117, "highest_NQR_line_MHz": 34.8}, "Pt": {"Vzz_1e21_V_per_m2": 23.0, "asymmetry": 0.04, "Vzz_axis": "at 80° to its shortest bond (to Ga)"}, "Ga": {"Vzz_1e21_V_per_m2": 3.88, "asymmetry": 0.69, "isotope": "69Ga", "quadrupole_coupling_size_MHz": 16.0, "highest_NQR_line_MHz": 8.62}}}, "structure": {"cell": {"a": 7.208, "b": 4.475, "c": 7.716}, "sites": [["Eu", "4c", 0.0169, 0.25, 0.1891], ["Pt", "4c", 0.2933, 0.25, 0.8962], ["Ga", "4c", 0.1624, 0.25, 0.5748]], "relaxed_in": "r²SCAN", "starting_structure": "a calculated one from the Materials Project"}, "ground_state": {"method": "r²SCAN", "program": "our DFT code", "energy_above_hull_meV_per_atom": 0, "magnetic_order": "antiferromagnetic"}, "repeats": [{"of": "a calculation of field gradients", "report": ["Electric field gradients at Pt, by VASP in r²SCAN, for the crystal at rest. Vzz is the tensor's principal value of largest size, in 10²¹ V/m², and η its asymmetry. Every atom is held where it was in our DFT code's calculation of the field gradients.", "Pt: Vzz = +26.4 at 80° to its shortest bond (to Ga) and η = 0.02.", "Among this site's atoms, Vzz lies along 2 different directions.", "Vzz at other sites: Eu +5.44, Ga +3.54.", "Spin–orbit coupling is left out, which can move the gradients at and beside Eu and Pt.", "The number of sites follows from the structure, which the repeat holds, so it isn't checked.", "In our repeats of about 150 crystals, VASP's gradients of over 10²¹ V/m² at Os to Hg differed in size from those of our DFT code by a median 19%, and were the larger four times in five."]}], "notes_on_the_results": {"notes": ["Among the atoms of Pt, Vzz lies along 2 different directions.", "By Löwdin's projections in our DFT code, Pt's d orbitals hold 9.00 electrons, and dxy + dx²−y² − (dxz + dyz)/2 − dz² is −0.02, with z along the axis of Vzz. These counts move charge from anions to cations, so they compare only between sites with like neighbours, and to about 0.03 electron. A positive imbalance makes Vzz more positive, but uneven p orbitals, which aren't counted, often outweigh it.", "The gradient at Pt is what is left of large parts that cancel.", "At Eu and Ga, a coarser mesh of k-points may change the gradient by up to a quarter, or by 0.04 × 10²¹ V/m² where it is small."]}, "run_times": {"this_property": ["Our DFT code, r²SCAN single point with electric field gradients (24 atoms, 360 k-points, spin-polarised): 2.6 min on 16 vCPUs (Intel Xeon).", "Our DFT code, r²SCAN single point with electric field gradients on a coarser k-mesh as a check (24 atoms, 200 k-points, spin-polarised): 1.9 min on 16 vCPUs (Intel Xeon).", "Our DFT code, r²SCAN single point (24 atoms, 192 k-points, spin-polarised): 2.6 min on 16 vCPUs (AMD EPYC).", "Together these used 1.9 vCPU-hours."]}}